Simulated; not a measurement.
{"formula": "Ti8AgZn3", "space_group": "P4/mmm", "property": "orbital make-up of the electronic states", "method": {"name": "r²SCAN, with Löwdin's projections of the states", "program": "our DFT code", "known_error": "In our tests on 61 crystals, our DFT code and VASP agreed within 0.05 eV on a centre and 1 point on a share nine times in ten, but another choice of orbitals often changes a share by 10 to 60% of itself, and typically moves a centre by 0.1 eV, or by 0.3 for an early metal's d and 0.7 for a metal's p."}, "notes": ["Our DFT code projects the states on free atoms' orbitals, made orthogonal by Löwdin's method, and our own script averages over energy, so counts and shares are approximate.", "A shell's centre is the mean energy of the middle 80% of its filled states, over all its element's atoms, and its marks are the means around their 10% and 90% points. Its count includes its share of the bonds, so a formally empty shell has one too.", "In our tests against measurement (in arXiv:1505.05245 and arXiv:2007.11150), r²SCAN put the d states of Zn and Cd 1.6 to 3.2 eV too high.", "Energies are from the Fermi level, and states are counted down to −12 eV, or −17 for Ti 3d and Zn 3d. A shell may have gaps between its marks, so its centre is a mean and needn't be a level. Weight in a distant band can pull a mark far out, and the centre too.", "Densities of states are of both spins, and are converged to about 5%, except beside narrow peaks and in dips. Those at the Fermi level are averaged over about 0.1 eV, so beside a steep edge they take in its tail.", "The rest of the states lies in shells that aren't named, such as most elements' outer s, or in no orbital, as between the atoms. Most metals' empty p shells aren't projected on, so their neighbours' counts and shares take in part of that weight."], "values": {"filled_shells": {"Ti 3d": {"electrons_per_atom": 3.0, "centre_eV": -1.41, "lower_mark_eV": -3.4, "upper_mark_eV": -0.5}, "Ag 4d": {"electrons_per_atom": 9.7, "centre_eV": -5.42, "lower_mark_eV": -6.1, "upper_mark_eV": -4.4}, "Zn 3d": {"electrons_per_atom": 9.9, "centre_eV": -7.35, "lower_mark_eV": -7.6, "upper_mark_eV": -7.1}}, "states_at_the_fermi_level_per_eV_per_atom": 0.78, "mean_states_per_eV_per_atom_in_ranges_from_the_fermi_level": {"−1.5 to 0 eV": 1.01, "−0.3 to 0 eV": 0.58, "0 to 0.3 eV": 0.89, "0 to 1.5 eV": 1.44}, "shares_at_the_fermi_level_percent": {"Ti 3d": 79, "Zn 3d": 1, "the rest": 20}, "states_at_the_fermi_level_per_eV_per_atom_of_its_element": {"Ti 3d": 0.92, "Ag 4d": 0.044, "Zn 3d": 0.018}}, "structure": {"cell": {"a": 3, "c": 21.769}, "sites": [["Ti", "2g", 0, 0, 0.1749], ["Ti", "2g", 0, 0, 0.3348], ["Ti", "2h", 0.5, 0.5, 0.0908], ["Ti", "2h", 0.5, 0.5, 0.4196], ["Ag", "1a", 0, 0, 0], ["Zn", "1b", 0, 0, 0.5], ["Zn", "2h", 0.5, 0.5, 0.255]], "relaxed_in": "r²SCAN", "starting_structure": "a guess, made by putting other elements into another crystal's structure, and relaxing or resizing it with learned potentials"}, "ground_state": {"method": "r²SCAN", "program": "our DFT code", "energy_above_hull_meV_per_atom": 1, "magnetic_order": "none"}, "notes_on_the_results": {"notes": ["Within 1.5 eV of the Fermi level the density of states, per eV and atom and averaged over about 0.1 eV, is highest (2.95) at +1.00 eV. It stays above half of that from +0.83 to +1.28 eV. Within 1.5 eV of the Fermi level it is lowest (0.51) at −0.25 eV."]}, "run_times": {"this_property": ["Our DFT code, r²SCAN single point with density of states (12 atoms, 432 k-points, 1,452-point k-mesh for the density of states): 21 s on 16 vCPUs (AMD EPYC)."]}}